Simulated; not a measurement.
{"formula": "LuVO4", "space_group": "I4_1/amd", "property": "barrier to an ion's migration", "of": {"ion": "Lu", "charge": 3, "mechanism": "vacancy", "path": "the easiest"}, "method": {"name": "r²SCAN in a supercell, on paths from nudged elastic bands in the learned potential PET-MAD", "program": "The DFT code, with UPET 0.3.1 and ASE 3.30 for the paths"}, "notes": ["The barrier is the least energy, above the lowest form of one isolated vacancy, at which the hops that were found join into an endless path. The energy to make the vacancy, its binding to other defects, and zero-point motion are left out.", "The potential's own values and the size corrections come from structures that the learned potential PET-MAD relaxed and DFT didn't. The potential was trained on r²SCAN, and has no notion of charge.", "Each energy has its own size correction, for the strain between the defect and its periodic copies, which the potential finds in a cell of 288 atoms. By a sum over point charges, the charge's interaction with its copies makes the barrier too high by about 2.2 eV divided by the static permittivity, which wasn't calculated.", "The search follows a limited number of forms and hops, and can miss a lower path.", "Fixed settings of the search for hops, unless a run says otherwise: BFGS relaxes the defect's forms to 0.015 eV/Å or for 150 steps, whichever comes first. A band starts with 5 to 9 images between its ends, and has springs of 1 eV/Å² and the improved tangent. FIRE moves it to 0.3 eV/Å or for 25 steps, and then, with its top image climbing and looser limits for the others, to 0.04 eV/Å or for 80 steps. A band that passes a resting place is split there. A top image that hasn't settled is then moved on its own, by BFGS. A hop is given up if its ends relax to other places, if over 0.12 eV/Å is left on its top image, or if an atom jumps over 2.2 Å between images. In a larger cell BFGS relaxes each form and saddle to 0.01 eV/Å or for 110 steps, with a saddle kept from moving along its band. Any band still running 120 minutes into the search is stopped, and so is any relaxation at 180 minutes.", "Fixed settings of DFT's correction of a hop: it takes up to 10 quasi-Newton steps, which start from the potential's force constants and move no atom over 0.2 Å. They end once the next is predicted to change the energy by under 0.02 eV, or 0.06 after the last that is allowed, and that change is added. A saddle whose first forces reach 0.15 eV/Å (rms) is also tested by a step off it, if any step is left.", "The remaining notes are on the crystal's structure and ground state.", "In our tests on thirteen oxides of pentavalent V, the gap in r²SCAN was from 13% narrower than the measured one to 30% wider, and more often wider."], "structure": {"origin_choice": 2, "cell": {"a": 7.016, "c": 6.215}, "sites": [["Lu", "4a", 0, 0.75, 0.125], ["V", "4b", 0, 0.25, 0.375], ["O", "16h", 0, 0.0631, 0.1996]], "relaxed_in": "r²SCAN", "starting_structure": "a measured one from the Crystallography Open Database"}, "values": {"barrier_eV": 2.3, "path_crosses_the_crystal": "in all three directions", "hops_calculated_in_DFT": [{"between": "two Lu sites", "length_Å": 3.84, "direction": "along ⟨201⟩", "saddle_above_the_lowest_form_eV": 2.3}], "neighbours_of_the_moving_ion": {"at_the_limiting_saddle": "4 O at 2.02 to 2.15 Å", "nearest_other_atom_there": "O at 2.71 Å", "nearest_O_there_had_they_not_moved": "1.72 to 2.09 Å", "nearest_O_when_it_is_on_its_lattice_site": "8 at 2.24 to 2.41 Å"}, "size_correction_in_the_barrier_eV": -0.22, "by_the_learned_potential_alone": {"barrier_eV": 2.18, "energies_along_the_limiting_hop_without_size_correction_eV": [0.0, 0.49, 1.76, 2.35, 2.4, 2.31, 1.67, 0.45, 0.01], "limiting_hop_bows_by_Å": 1.0}}, "ground_state": {"method": "r²SCAN", "program": "dft", "energy_above_hull_meV_per_atom": 0, "magnetic_order": "none"}, "notes_on_the_results": {"notes": ["The supercell has 48 atoms and repeats every 9.4 Å, with the crystal's lattice held. The vacancy is made by removing Lu³⁺, against a uniform background charge, so no polaron goes with it. A real vacancy may take a lower charge than that.", "On the potential's vacancy and saddle, r²SCAN found forces of 0.27 eV/Å (rms). Relaxing them in r²SCAN moved atoms by up to 0.18 Å. That took 1 step for the vacancy and 2 steps for the saddle.", "In the supercell the potential has 2.40 eV for the saddle that limits its own easiest path, and on the same structures, with no atom moved, a second potential, PET-OMat, has 2.22 eV."]}, "run_times": {"this_property": ["The learned potential PET-MAD, relaxations and nudged elastic bands for a vacancy's hops (47 atoms, at least 1 path, minima and saddles relaxed again with 287 atoms): 3.3 min on 16 vCPUs (Intel Xeon).", "The learned potential PET-MAD, finite-difference Hessian to precondition DFT's steps, 2 runs (47 atoms): 23 to 34 s each on 4 vCPUs (Intel Xeon).", "r²SCAN single point, 6 runs (47 atoms, 1 k-point, charged cell): 7 to 8 s each on 4 vCPUs (AMD EPYC), summing to 44 s.", "Together these used 60 vCPU-minutes."]}}